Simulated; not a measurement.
{"formula": "PtP4F12", "space_group": "I-43m", "property": "effective masses", "method": {"name": "r²SCAN+rVV10 without spin–orbit coupling or phonons, as the bare bands' conductivity masses, averaged over each edge's carriers at 300 K", "program": "The DFT code and BoltzTraP2 26.3.1"}, "notes": ["The distance to the next band is the least at one k-point, among the states within 0.1 eV of the edge.", "Spin–orbit coupling on its heavy atoms can change the masses markedly.", "The remaining notes are on the crystal's structure and ground state.", "In a crystal of molecules, the gap in r²SCAN+rVV10 was typically 35 to 45% narrower than by G₀W₀ in our tests."], "structure": {"cell": {"a": 8.026}, "sites": [["Pt", "2a", 0, 0, 0], ["P", "8c", 0.1598, 0.1598, 0.1598], ["F", "24g", 0.1457, 0.1457, 0.353]], "relaxed_in": "r²SCAN+rVV10", "starting_structure": "a calculated one from the Materials Project"}, "values": {"electron_mass_mₑ": 4.0, "electron_density_of_states_mass_mₑ": 14, "effective_density_of_conduction_states_at_300_K_per_cm3": 1.4e+21, "conduction_bottom_at": "N", "distance_to_the_next_conduction_band_eV": 0.01, "hole_mass_mₑ": 4.6, "hole_density_of_states_mass_mₑ": 15, "effective_density_of_valence_states_at_300_K_per_cm3": 1.4e+21, "valence_top_at": "N", "distance_to_the_next_valence_band_eV": 0.0}, "ground_state": {"method": "r²SCAN+rVV10", "program": "dft", "energy_above_hull_meV_per_atom": 18, "magnetic_order": "none"}, "notes_on_the_results": {"on_the_method": {"known_error": "We have no test on crystals of molecules or on bands as narrow as its electrons' and holes', whose masses depend strongly on the functional, and whose real carriers often hop as small polarons."}}, "run_times": {"this_property": ["r²SCAN+rVV10 single point with band energies, 3 runs (17 atoms, 32 k-points): from 9 s (bands at 7 k-points) to 10 s (bands at 16 k-points) on 4 vCPUs (AMD EPYC), summing to 28 s.", "r²SCAN+rVV10 single point with band energies, 4 runs (17 atoms, 32 k-points): from 13 s (bands at 84 k-points) to 34 s (bands at 320 k-points) on 16 vCPUs (AMD EPYC), summing to 91 s.", "BoltzTraP2, band interpolation and Boltzmann transport (17 atoms, 6 bands, 323 irreducible k-points): 11 s on 4 vCPUs (AMD EPYC).", "Together these used 27 vCPU-minutes."]}}